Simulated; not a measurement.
{"formula": "HfNiCuZn", "space_group": "F-43m", "property": "relaxed structure and formation energy", "method": {"name": "r²SCAN", "program": "dft", "known_error": "On alloys and other crystals with few anions or none in our tests, it missed measured formation enthalpies by 0.05 eV per atom and volumes by 1.5% on average. Its competing phases and elements may have used any of our builds. Put on one zero, their energies agreed within 0.13 meV per atom in nine of ten, but about one magnetic run in fifty ended in another state."}, "notes": ["A learned potential took the relaxation's first steps, and DFT finished it. No distortion of lower symmetry was looked for, except any that an order of spins or orbitals brings, so the crystal may be unstable against one.", "The values with spin–orbit coupling rest on a further run, with no atom moved. All the others leave it out.", "The hull is built from a list of measured and predicted phases of these elements, in the same method. Most of those were relaxed by a learned potential and then loosely by DFT, which in a few left the potential's cell as it was.", "In our tests the cohesive energies of 22 transition metals missed by 0.4 eV per atom on average, and a compound carries its elements' errors in proportion.", "The states at the Fermi level are averaged over about 0.1 eV.", "The formation energy is relative to hcp Hf, ferromagnetic fcc Ni, fcc Cu and hcp Zn.", "Our list of phases has no other structure of this formula, so none was compared."], "structure": {"cell": {"a": 6.069}, "sites": [["Hf", "4a", 0, 0, 0], ["Ni", "4c", 0.25, 0.25, 0.25], ["Cu", "4d", 0.75, 0.75, 0.75], ["Zn", "4b", 0.5, 0.5, 0.5]], "relaxed_in": "r²SCAN", "before_relaxation": {"source": "a calculated one from the Open Quantum Materials Database", "space_group": "F-43m", "cell": {"a": 6.111}, "sites": [["Hf", "4a", 0, 0, 0], ["Ni", "4c", 0.25, 0.25, 0.25], ["Cu", "4d", 0.75, 0.75, 0.75], ["Zn", "4b", 0.5, 0.5, 0.5]]}}, "values": {"formation_energy_eV_per_atom": -0.293, "energy_above_hull_meV_per_atom": 53, "cohesive_energy_eV_per_atom": 4.39, "band_gap_eV": 0.0, "states_at_fermi_level_per_eV_per_atom": 0.63, "unenhanced_sommerfeld_coefficient_mJ_per_K2_per_mol_of_atoms": 1.48, "density_g_per_cm3": 10.88, "volume_Å3_per_atom": 13.97, "magnetic_order": "none", "formation_energy_with_spin_orbit_eV_per_atom": -0.296, "band_gap_with_spin_orbit_eV": 0.0, "states_at_fermi_level_with_spin_orbit_per_eV_per_atom": 0.61, "dimensions_of_bonding": 3, "is_polar": false, "nearest_neighbours_Å": {"Hf–Cu": 2.63, "Hf–Ni": 2.63, "Ni–Zn": 2.63}, "neighbours": {"Hf": "4 Ni at 2.63 Å, 4 Cu at 2.63 Å and 6 Zn at 3.03 Å", "Ni": "4 Hf at 2.63 Å, 4 Zn at 2.63 Å and 6 Cu at 3.03 Å", "Cu": "4 Hf at 2.63 Å, 4 Zn at 2.63 Å and 6 Ni at 3.03 Å", "Zn": "4 Ni at 2.63 Å, 4 Cu at 2.63 Å and 6 Hf at 3.03 Å"}, "lowest_mixture_of_other_formulas": [{"formula": "Hf3Ni2CuZn3", "space_group": "P-62m", "share_of_atoms": 0.61, "formation_energy_eV_per_atom": -0.408, "structure_is_from": "OQMD"}, {"formula": "Cu3Zn", "space_group": "Pm-3m", "share_of_atoms": 0.186, "formation_energy_eV_per_atom": -0.076, "structure_is_by_analogy": true}, {"formula": "HfNi3", "space_group": "R-3m", "share_of_atoms": 0.152, "formation_energy_eV_per_atom": -0.498, "structure_is_from": "the Materials Project"}, {"formula": "HfCu5", "space_group": "F-43m", "share_of_atoms": 0.051, "formation_energy_eV_per_atom": -0.133, "structure_is_by_analogy": true}], "energy_above_that_mixture_meV_per_atom": 53}, "notes_on_the_results": {"notes": ["No lower state came from starting with parallel or opposed spins."]}, "run_times": {"relaxation_and_ground_state": ["The learned potential PET-OMat, first guess at the structure, which DFT may not use (4 atoms): 9 s on 4 vCPUs (AMD EPYC).", "r²SCAN single point, 7 runs: from 5 s (4 atoms, 8×8×8 k-mesh, light settings) to 20 s (8 atoms, 256 k-points, spin-polarised, light settings) on 4 vCPUs (AMD EPYC), summing to 69 s.", "r²SCAN relaxation, 2 runs (4 atoms): 10 s (9×9×9 k-mesh, 4 steps) and 19 s (16×16×16 k-mesh, 3 steps) on 4 vCPUs (AMD EPYC).", "r²SCAN single point with band energies (4 atoms, 9×9×9 k-mesh, bands at 132 k-points): 10 s on 4 vCPUs (AMD EPYC).", "r²SCAN single point with density of states (4 atoms, 14×14×14 k-mesh): 14 s on 4 vCPUs (AMD EPYC).", "r²SCAN+SOC single point with density of states (4 atoms, 14×14×14 k-mesh): 14 s on 16 vCPUs (AMD EPYC).", "Together these used 12 vCPU-minutes."]}}